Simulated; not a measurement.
{"material": "amorphous Ga₀.₆Y₀.₄O₁.₂₉N₀.₁₄ on 4H-SiC", "family": "amorphous insulators on GaN and silicon carbide", "design": {"channel": "4H-SiC", "host": "Ga", "guest": "Y", "share": 0.4, "nitrogen": 0.1}, "what": "one cell of amorphous Ga₀.₆Y₀.₄O₁.₂₉N₀.₁₄", "formula": "Ga28Y19N7O60", "method": "Quenched from the melt with the learned potential PET-MAD, which also gave the vibrations, and relaxed with its cell in r²SCAN (our DFT code). The gap with vibrations is from one snapshot, so its difference from the gap at rest is noisy. A gap is at Γ. It passes over one filled level for every 20 anions, and up to as many empty ones that are spread over fewer than ten atoms. The optical permittivity is from r²SCAN in VASP.", "check_against_measurements": {"summary": "Barriers for holes were compared with 18 photoemission values from three groups, mostly of simple oxides on GaN. A change of insulator within one group's values was 0.63 eV off, against 1.03 eV for predicting no change, but among the metal oxides alone it was hardly better than predicting no change. Barriers for electrons failed the same check (1.6 eV off, no better than no change), and oxynitrides, the interface's own dipole and the other properties are unchecked.", "properties": {"barrier for holes": {"bar": "missed, with an error in a change of 0.63 eV, where 0.5 was allowed and predicting no change gives 1.03", "least_change_taken_as_resolved": "0.65 eV"}}, "failed": {"barrier for electrons": "an error in a change of 1.63 eV, against a bar of 0.50 and 1.60 for predicting no change"}}, "known_limit": "Against 12 measured cases on GaN and SiC, ten of this method's conduction edges were within about 0.8 eV, as often high as low. MgO's was about 3 eV too low, and that of an oxide of Al and Ti 1.5 eV too high. So a change in the barrier for electrons between insulators was no better than predicting none.", "caveats": ["By our own rule, a cell is partly crystallised if its cations' strongest Bragg peak is over half a perfect crystal's. Glassy ones have 0.15 to 0.4 of it, and some lie between.", "The hybrid's gaps of these glasses can miss those of real films by about 2 eV either way. Silica's is 9.9 eV against a measured 8.9 (Afanas'ev and Stesmans, 2000), and MgO's barriers on GaN are 2.3 eV for holes and 0.1 for electrons, against a measured 1.2 and 2.8 (Supardan and colleagues, 2019)."], "quench_ps": 13.8, "partly_crystallised": false, "density_g_cm3": 4.799, "optical_permittivity_zz": 3.546, "gap_ev": {"r2scan": 3.073, "hse06": 4.027, "dielectric_dependent_pbe0": 5.035, "dielectric_dependent_pbe0_with_vibrations": 4.974}, "cations": {"Ga": {"anions_around": 4.071, "median_bond_angstrom": 1.883}, "Y": {"anions_around": 6.263, "median_bond_angstrom": 2.288}}, "largest_force_left_ev_angstrom": 0.03, "structure_from_learned_potential": {"lattice_angstrom": [[11.789, 0.0, 0.0], [0.0, 11.789, 0.0], [0.0, 0.0, 11.789]], "sites_fractional": [["Ga", 0.0337, 0.7359, 0.82], ["O", 0.6066, 0.4371, 0.7739], ["O", 0.5926, 0.1784, 0.8346], ["O", 0.4678, 0.6309, 0.2165], ["O", 0.6353, 0.6167, 0.4394], ["O", 0.244, 0.3149, 0.4596], ["Ga", 0.8794, 0.2969, 0.8404], ["Ga", 0.53, 0.2686, 0.9524], ["O", 0.327, 0.0774, 0.6565], ["Y", 0.2016, 0.7637, 0.4496], ["O", 0.1473, 0.6323, 0.0536], ["O", 0.2392, 0.2082, 0.8322], ["Y", 0.7674, 0.8429, 0.6724], ["Y", 0.7124, 0.0449, 0.9497], ["Y", 0.4499, 0.6069, 0.3972], ["O", 0.3222, 0.4859, 0.3485], ["O", 0.1645, 0.8936, 0.5904], ["Y", 0.0577, 0.9473, 0.9557], ["O", 0.0848, 0.0204, 0.7793], ["O", 0.0993, 0.5303, 0.4018], ["Ga", 0.4673, 0.0868, 0.1212], ["Ga", 0.1025, 0.2455, 0.8946], ["O", 0.8045, 0.2681, 0.7105], ["O", 0.3876, 0.137, 0.2455], ["Ga", 0.3276, 0.8172, 0.8733], ["Ga", 0.9202, 0.1458, 0.0703], ["O", 0.6492, 0.8651, 0.0085], ["N", 0.8486, 0.5691, 0.3502], ["O", 0.1392, 0.8951, 0.1085], ["O", 0.3427, 0.7453, 0.0186], ["O", 0.3377, 0.9746, 0.8679], ["O", 0.1705, 0.0448, 0.2975], ["Y", 0.0313, 0.9255, 0.2635], ["O", 0.1301, 0.3782, 0.9685], ["Ga", 0.3197, 0.0014, 0.2811], ["Y", 0.8237, 0.8006, 0.0713], ["O", 0.2192, 0.3162, 0.2205], ["O", 0.1706, 0.8097, 0.8559], ["O", 0.1269, 0.1348, 0.5423], ["Ga", 0.8449, 0.216, 0.3507], ["Ga", 0.9662, 0.4546, 0.3519], ["O", 0.726, 0.3248, 0.3471], ["Y", 0.2506, 0.2723, 0.6411], ["O", 0.8284, 0.6079, 0.0524], ["N", 0.4014, 0.377, 0.6518], ["O", 0.5758, 0.6426, 0.9825], ["Ga", 0.6031, 0.1249, 0.5032], ["Ga", 0.686, 0.4771, 0.3755], ["O", 0.008, 0.4653, 0.1927], ["O", 0.0163, 0.2615, 0.7669], ["Ga", 0.4781, 0.917, 0.4667], ["Ga", 0.673, 0.7554, 0.3776], ["Ga", 0.2394, 0.0202, 0.5338], ["Y", 0.1882, 0.5205, 0.2274], ["O", 0.9188, 0.7807, 0.2235], ["Ga", 0.5022, 0.3373, 0.5423], ["N", 0.9612, 0.3028, 0.4232], ["O", 0.4281, 0.3845, 0.9243], ["Y", 0.5007, 0.0047, 0.749], ["Ga", 0.2379, 0.0574, 0.7878], ["Ga", 0.7844, 0.5937, 0.2023], ["O", 0.4859, 0.3291, 0.1631], ["Ga", 0.6025, 0.7693, 0.8852], ["O", 0.4156, 0.1673, 0.9993], ["O", 0.6452, 0.373, 0.9991], ["O", 0.9018, 0.0102, 0.5972], ["O", 0.2278, 0.7213, 0.2673], ["O", 0.4733, 0.201, 0.4546], ["O", 0.8719, 0.4359, 0.8993], ["N", 0.7915, 0.8252, 0.4592], ["N", 0.3222, 0.5744, 0.8198], ["O", 0.5315, 0.4297, 0.4187], ["O", 0.6794, 0.9537, 0.7919], ["O", 0.0651, 0.1408, 0.0084], ["O", 0.8557, 0.2179, 0.1882], ["O", 0.0298, 0.8095, 0.4142], ["Ga", 0.6531, 0.2916, 0.7361], ["O", 0.7153, 0.7078, 0.7947], ["Y", 0.9495, 0.2025, 0.5968], ["Y", 0.5206, 0.7835, 0.1452], ["Y", 0.7148, 0.5338, 0.8961], ["O", 0.6687, 0.4876, 0.2089], ["O", 0.9506, 0.7965, 0.9371], ["Y", 0.124, 0.2184, 0.3535], ["Y", 0.5076, 0.5006, 0.0943], ["O", 0.935, 0.0586, 0.3507], ["O", 0.1609, 0.4435, 0.6325], ["O", 0.8362, 0.1872, 0.9429], ["O", 0.4745, 0.8187, 0.8092], ["O", 0.6192, 0.12, 0.0935], ["O", 0.6272, 0.2558, 0.5904], ["O", 0.6966, 0.7353, 0.2179], ["Ga", 0.2261, 0.4813, 0.4855], ["Ga", 0.2816, 0.5919, 0.9716], ["O", 0.5245, 0.8085, 0.3653], ["O", 0.0578, 0.5849, 0.82], ["Y", 0.6776, 0.2941, 0.1673], ["N", 0.5732, 0.9801, 0.5708], ["Ga", 0.1877, 0.5362, 0.7496], ["O", 0.3186, 0.4929, 0.0855], ["Ga", 0.9038, 0.725, 0.3763], ["Ga", 0.8375, 0.98, 0.4477], ["Y", 0.0001, 0.5137, 0.0122], ["Ga", 0.0312, 0.9346, 0.6543], ["N", 0.3272, 0.9338, 0.4286], ["O", 0.2968, 0.6255, 0.5198], ["O", 0.8853, 0.9892, 0.0572], ["O", 0.4149, 0.94, 0.163], ["Ga", 0.4363, 0.455, 0.7823], ["Y", 0.3924, 0.3104, 0.3226], ["O", 0.7445, 0.1095, 0.4331], ["Y", 0.2926, 0.3072, 0.0495], ["Ga", 0.2155, 0.7634, 0.1195], ["O", 0.9543, 0.8063, 0.7026]]}, "structure_after_r2scan": {"lattice_angstrom": [[12.25, -0.113, 0.37], [-0.113, 11.413, -0.115], [0.37, -0.115, 11.643]], "sites_fractional": [["Ga", 0.054, 0.7387, 0.8162], ["O", 0.6066, 0.4473, 0.7718], ["O", 0.5972, 0.1786, 0.8317], ["O", 0.4631, 0.6331, 0.226], ["O", 0.6239, 0.6241, 0.4457], ["O", 0.238, 0.3014, 0.4543], ["Ga", 0.8774, 0.3031, 0.8418], ["Ga", 0.5275, 0.2666, 0.9535], ["O", 0.3052, 0.0795, 0.6323], ["Y", 0.1812, 0.7419, 0.4551], ["O", 0.1577, 0.6334, 0.0532], ["O", 0.2339, 0.1999, 0.8396], ["Y", 0.7871, 0.8361, 0.677], ["Y", 0.714, 0.0466, 0.9483], ["Y", 0.4455, 0.6154, 0.4065], ["O", 0.3092, 0.5013, 0.3583], ["O", 0.1476, 0.8883, 0.5805], ["Y", 0.0595, 0.9457, 0.9591], ["O", 0.0903, 0.0204, 0.7846], ["O", 0.0939, 0.5347, 0.4048], ["Ga", 0.4581, 0.0879, 0.1223], ["Ga", 0.0959, 0.246, 0.8928], ["O", 0.8033, 0.2779, 0.7123], ["O", 0.3685, 0.1301, 0.2488], ["Ga", 0.3418, 0.7987, 0.8564], ["Ga", 0.9109, 0.146, 0.0693], ["O", 0.6602, 0.8663, 0.0129], ["N", 0.8374, 0.5643, 0.3502], ["O", 0.1501, 0.9123, 0.1057], ["O", 0.3473, 0.745, 0.0114], ["O", 0.3511, 0.9633, 0.8323], ["O", 0.1824, 0.0245, 0.3428], ["Y", 0.0532, 0.9011, 0.2747], ["O", 0.1301, 0.3835, 0.9674], ["Ga", 0.3263, 0.9799, 0.2909], ["Y", 0.8287, 0.8014, 0.073], ["O", 0.2151, 0.3154, 0.2169], ["O", 0.1843, 0.817, 0.8531], ["O", 0.1074, 0.1336, 0.5474], ["Ga", 0.8373, 0.2318, 0.3523], ["Ga", 0.9627, 0.4622, 0.3462], ["O", 0.714, 0.326, 0.3523], ["Y", 0.2458, 0.2665, 0.6447], ["O", 0.827, 0.604, 0.0548], ["N", 0.3981, 0.3719, 0.655], ["O", 0.5827, 0.6436, 0.993], ["Ga", 0.6123, 0.1299, 0.4951], ["Ga", 0.6725, 0.4806, 0.3792], ["O", 0.0119, 0.4796, 0.1886], ["O", 0.009, 0.2535, 0.7716], ["Ga", 0.4712, 0.9244, 0.4733], ["Ga", 0.6718, 0.7669, 0.3862], ["Ga", 0.2235, 0.0137, 0.5133], ["Y", 0.1849, 0.5203, 0.2214], ["O", 0.9182, 0.7883, 0.2254], ["Ga", 0.4987, 0.3333, 0.5397], ["N", 0.9583, 0.3077, 0.415], ["O", 0.4309, 0.3843, 0.9225], ["Y", 0.5187, 0.0031, 0.7516], ["Ga", 0.2419, 0.0437, 0.7767], ["Ga", 0.7778, 0.5904, 0.2043], ["O", 0.4849, 0.323, 0.1638], ["Ga", 0.6129, 0.7692, 0.8895], ["O", 0.4127, 0.1612, 0.9965], ["O", 0.6406, 0.3732, 0.9977], ["O", 0.9006, 0.0115, 0.6032], ["O", 0.205, 0.7434, 0.2633], ["O", 0.4897, 0.2002, 0.4364], ["O", 0.8808, 0.4514, 0.8911], ["N", 0.79, 0.8278, 0.4646], ["N", 0.3375, 0.5905, 0.8112], ["O", 0.5162, 0.4361, 0.4165], ["O", 0.6889, 0.9513, 0.7886], ["O", 0.0547, 0.145, 0.0151], ["O", 0.8365, 0.2081, 0.1927], ["O", 0.0181, 0.7866, 0.426], ["Ga", 0.6558, 0.2985, 0.7324], ["O", 0.7295, 0.7041, 0.8032], ["Y", 0.9479, 0.2105, 0.5953], ["Y", 0.5357, 0.7861, 0.1545], ["Y", 0.7206, 0.5324, 0.9008], ["O", 0.6587, 0.4886, 0.2117], ["O", 0.9763, 0.7685, 0.9567], ["Y", 0.1171, 0.2076, 0.3506], ["Y", 0.5019, 0.4992, 0.0951], ["O", 0.9559, 0.047, 0.3473], ["O", 0.1594, 0.4314, 0.6362], ["O", 0.8269, 0.2027, 0.955], ["O", 0.4959, 0.8135, 0.8123], ["O", 0.6068, 0.1184, 0.0913], ["O", 0.6255, 0.2663, 0.586], ["O", 0.7021, 0.7392, 0.2235], ["Ga", 0.2069, 0.4686, 0.4845], ["Ga", 0.2853, 0.588, 0.9654], ["O", 0.5342, 0.8212, 0.363], ["O", 0.0901, 0.5885, 0.8047], ["Y", 0.6695, 0.292, 0.1672], ["N", 0.5682, 0.9893, 0.567], ["Ga", 0.2193, 0.5598, 0.7131], ["O", 0.3194, 0.4909, 0.0822], ["Ga", 0.8917, 0.7224, 0.3763], ["Ga", 0.8498, 0.9818, 0.4473], ["Y", 0.0053, 0.5352, 0.0015], ["Ga", 0.0288, 0.9485, 0.6571], ["N", 0.3304, 0.9066, 0.4353], ["O", 0.2647, 0.6198, 0.5616], ["O", 0.8781, 0.9879, 0.0308], ["O", 0.4182, 0.9313, 0.1627], ["Ga", 0.4446, 0.4594, 0.7792], ["Y", 0.3838, 0.3097, 0.3228], ["O", 0.759, 0.1122, 0.4384], ["Y", 0.2834, 0.3022, 0.0341], ["Ga", 0.2233, 0.7751, 0.1081], ["O", 0.9594, 0.8156, 0.7226]]}, "run_times": ["r²SCAN and HSE06 on the channel's crystal in our DFT code (8 atoms): 8 s on 16 vCPUs (Intel Xeon).", "melt, quench and vibrations of the glass with PET-MAD, 6 runs (114 atoms): 1,025 to 2,283 s each on 4 vCPUs (AMD EPYC, Intel Xeon).", "r²SCAN relaxation of the glass in our DFT code, 6 runs (114 atoms): 193 to 865 s each on 16 vCPUs (AMD EPYC, Intel Xeon).", "levels of the glass in our DFT code, once with HSE06 and twice with dielectric-dependent PBE0, 6 runs (114 atoms): 347 to 786 s each on 16 vCPUs (AMD EPYC).", "melt and quench of the insulator on the channel with PET-MAD, 10 runs (289 atoms): 1,306 to 3,503 s each on 16 vCPUs (AMD EPYC).", "r²SCAN relaxation of the stack in our DFT code, 10 runs (385 atoms): 258 to 488 s each on 16 vCPUs (AMD EPYC, Intel Xeon)."]}